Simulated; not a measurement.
{"formula": "NaCaPt2P2", "space_group": "Pmc2_1", "property": "optical response and colour of a metal", "method": {"name": "r²SCAN", "program": "dft", "known_error": "In our tests on 21 metals, its reflectance near 633 nm missed the measured one by 4 percentage points in the median, but by 19 to 28 in copper, TiN and AuAl₂, and in an earlier test by 38 in VN."}, "notes": ["The spectrum is that of independent particles, without local fields or spin–orbit coupling. The free electrons' damping isn't calculated, but taken as 0.1 eV. The transitions between bands are smeared by 0.1 eV, and their lifetimes, which would smooth peaks and dips, are left out.", "The lowest plasmon is taken as the first energy at which ε₁ rises through zero with an ε₂ under 2, or under 5 if that zero is sharp. The strongest peak of energy loss can lie far higher. Over 8 eV ε₁ often grazes zero, so the plasmon can be many eV wide, and another zero could have counted. Its energy hasn't been tested against measurement."], "values": {"unscreened_plasma_energy_of_free_electrons_eV": 2.69, "least_unscreened_plasma_energy_over_polarisations_eV": 2.33, "polarisation_of_plasmon_and_onset": "along c", "lowest_plasmon_eV": 16.92, "interband_onset_eV": null, "reflectance_percent": {"450 nm": 40, "550 nm": 42, "633 nm": 43, "650 nm": 43}, "permittivity_at_633_nm": {"ε1": 10, "ε2": 21}, "interband_ε2": {"0.5 eV": 14, "0.75 eV": 12, "1 eV": 4.2, "1.25 eV": 2.1, "1.5 eV": 5.2, "2 eV": 20, "3 eV": 11, "5 eV": 6.2}, "colour_CIELAB": {"L*": 71, "a*": 1, "b*": 2, "C*": 2}, "sunlight_absorbed_by_an_opaque_piece_percent": 61, "daylight_through_a_10_nm_film_percent": 42, "width_of_hyperbolic_range_eV": 0.04, "absorption_of_a_small_sphere_in_water_um2_per_um3": {"400 to 700 nm": 9.2, "700 to 1350 nm": 3.2}, "mean_interband_ε2_from_800_to_2500_nm": 6.7}, "structure": {"cell": {"a": 4.41, "b": 8.203, "c": 6.503}, "sites": [["Na", "2a", 0, 0.129, 0], ["Ca", "2a", 0, 0.4119, 0.4319], ["Pt", "2b", 0.5, 0.1634, 0.37], ["Pt", "2b", 0.5, 0.3431, 0.7465], ["P", "2b", 0.5, 0.0732, 0.6958], ["P", "2b", 0.5, 0.38, 0.1173]], "relaxed_in": "r²SCAN", "starting_structure": "a calculated one, made by putting other elements into a structure from the Materials Project or the Crystallography Open Database and relaxing it with the learned potential PET-OMat"}, "ground_state": {"method": "r²SCAN", "program": "dft", "energy_above_hull_meV_per_atom": 16, "magnetic_order": "none"}, "notes_on_the_results": {"notes": ["A reflectance is a flat surface's at normal incidence, and the colour is that of its mirror reflection in daylight. They and ε are means over polarisations. The film is free-standing, and the sunlight is AM1.5G. The sphere is far smaller than the wavelength, and a value for a range is a mean over photon energy.", "The crystal is so anisotropic that the film is calculated from the whole tensor of ε, and not from its mean. The film's value is the daylight that passes through flat grains which are much wider than the wavelength, averaged over all their orientations, for unpolarised light that falls face on. A single crystal 10 nm thick would pass 20 to 53%, depending on its orientation. A film whose grains are far smaller than its thickness would pass 32%, by Bruggeman's effective medium. We haven't tested either model of the grains against a measured film, and grains of a size between them can give a value outside both.", "The free electrons' plasma energy is 2.69 eV (2.3 along a, 2.7 along b and 2.9 along c). The plasmon is given for light polarised along c, where the crystal conducts best. That polarisation's ε₁ first rises through zero at 0.75 eV, but with an ε₂ of 5.9 that is too damped to count as a plasmon. The lowest zero that is sharp, or has little loss, is the plasmon at 16.92 eV. By axis, the lowest plasmons are: 0.99 eV along a, none under 8 eV (a zero at 0.62 eV is too damped) along b and none under 8 eV (a zero at 0.75 eV is too damped) along c.", "Up to 8 eV, the mean ε₂ of the transitions between bands has a local peak of 21 at 2.0 eV. For light polarised along c, the ε₂ of the transitions between bands is already over 1 at 0.3 eV, the lowest energy that is looked at, so no onset is given. A clear window, in which it stays under 1 just above the plasmon, is looked for only where the plasmon lies under 5 eV.", "At 633 nm, by axis, ε is 5.8 + 0.88i along a, 11 + 32i along b and 14 + 30i along c. Depending on the polarisation, it reflects 17% along a, 57% along b and 56% along c, a contrast of 40 points.", "Between 0.5 and 5 eV, a small sphere of it in water absorbs with its most prominent peak at 0.81 eV, where its cross-section for each volume is 19 μm² per μm³ and ε is −3.2 + 1.7i for the polarisation that absorbs most. By 5 eV that cross-section has risen further, to 57. The sphere's plasmon needs ε₁ near −3.5 and a small ε₂.", "From 2.56 eV to 8 eV, the highest that is looked at, ε₁ is negative for one polarisation and positive for another, and that is the widest of several such stretches. But to count as hyperbolic it has to be larger in size than ε₂ in both, and no such range is 0.05 eV wide. Within that stretch it comes nearest at 3.32 eV, where ε is 8.5 + 2.4i along a, −0.16 + 14i along b and −5.5 + 9.4i along c."]}, "run_times": {"this_property": ["r²SCAN single point with independent-particle optics (12 atoms, 240 k-points, 60-point k-mesh for the optics, 164 bands, k·p interpolation between the k-points): 2.5 min on 4 vCPUs (Intel Xeon)."]}}